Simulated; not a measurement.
{"property": "how strain changes a hop's barrier", "host": "bcc Mo", "formula": "Mo", "defect": "vanadium on a site of Mo paired with a vacancy of Mo", "symbol": "V_Mo–v_Mo", "method": "Plane-wave PAW DFT, in a supercell of 128 sites with 4×4×4 k-points, Methfessel–Paxton smearing of 0.2 eV and the defect's own symmetry, at 0 K and without vibrations, dispersion or spin–orbit coupling. The starts are the lowest form and the highest saddle of the lowest path for long-range travel that a search with elastic bands had found in r²SCAN, without strain and with an older build. That path keeps the vacancy within 4.5 Å of the guest. PBEsol relaxed the atoms to 0.005 eV/Å without strain, and to 0.01 at each strain of the series. The saddle, to twice those forces, came from a minimum-mode search on 2×2×2 k-points that tested its curvature and order once but not its ends, and was mostly followed by relaxations across that mode and our own Newton steps along it. r²SCAN and RPBE each moved the atoms again, without strain. Each method has its own lattice and elastic constants, and its cutoff's middle is 390 eV in PBEsol, 450 eV in r²SCAN and 390 eV in RPBE. Each relaxed cell was searched for lower electronic states of that symmetry. A strained one starts from the unstrained structure and magnetic order, so another form may come lower under strain. Dipoles come from the stress less the perfect supercell's, averaged over the defect's own symmetry.", "known_error": "This kind missed its check against measurements. The main methods missed five measured migration volumes, all small and four of them in metals, by 93% of their mean size on average, and one in its sign. PBEsol came within 15% on average of ten activation volumes of diffusion in Cu, Ag, Au and Al, but those are mostly the vacancy's formation. Five interstitials' anisotropies at rest in bcc metals came within 4% on average, though four were measured only as one range. No compound or saddle's anisotropy was checked. The k-mesh suits the barrier and the migration volume, in which its error mostly cancels, but is coarse for each state's own relaxation volume and dipole. ", "definitions": "Strain and stress are positive in tension. The conventional cell's a lies along x and its b in the plane of x and y, and tensors are listed as xx, yy, zz, yz, xz and xy. The elastic dipole is minus the formation energy's slope in the strain, with the atoms' chemical potentials fixed. The relaxation volume is that energy's slope in the pressure, where 1 Å³ is 6.24 meV/GPa. It's the crystal's change of volume at a fixed number of sites. An atom's listed neighbours are only its nearest, and may leave out bonds that are over about a tenth longer. So these volumes and the series leave out the new site that a vacancy's atom may take elsewhere, which its formation volume and enthalpy would include. The barrier is the saddle's energy over the lowest form's, which needn't lie beside it, and leaves out the defect's formation. The migration dipole is the saddle's less the mean over the lowest form's orientations, and a positive migration volume means that pressure raises the barrier. Under biaxial strain the crystal is a film on the named plane with a free face, and under uniaxial stress a bar along the named direction with free sides, both by linear elasticity. Slopes are for the printed orientation under each equivalent plane or direction. The series takes at each sign the one that lowers the energy most, as if the defect could turn, and does so for the form and the saddle separately, so it gives the easiest copy of this hop, which needn't be enough for long-range travel. The barrier's slopes hold only while a strain splits the lowest form's orientations by less than kT.", "notes": ["Another saddle on the path lay within 0.15 eV of this one, and could become the highest under strain.", "Another form lay within 0.15 eV of the lowest, and could fall below it under strain.", "Another path's top lay within 0.15 eV of this saddle, and could come lower under strain."], "host_crystal": {"space_group": "Im-3m", "a_b_c_Å": {"PBEsol": [3.13, 3.13, 3.13], "r²SCAN": [3.151, 3.151, 3.151], "RPBE": [3.175, 3.175, 3.175]}, "volume_per_atom_Å3": {"PBEsol": 15.33, "r²SCAN": 15.64, "RPBE": 16.0}, "bulk_modulus_GPa": {"PBEsol": 280, "r²SCAN": 272, "RPBE": 249}, "elastic_constants_in_PBEsol_GPa": {"C11": 498, "C12": 171, "C44": 106}}, "lowest_form": {"structure_in_PBEsol": {"point_group_within_0.04_Å": "mm2", "in_words": "One V has 8 Mo at 2.69 Å, and lies on a site of Mo, which in the perfect crystal has 8 neighbours at a mean 2.71 Å. A site of Mo, which in the perfect crystal has 8 neighbours at a mean 2.71 Å, is empty, with 8 Mo at 2.69 Å from its middle.", "nearest_atoms_Å": ["V -1.56 -1.56 0.00", "Mo 0.00 0.00 -1.54", "Mo -3.12 -3.12 -1.55", "Mo -3.12 -3.12 1.55", "Mo 3.12 0.01 -1.55", "Mo 3.12 3.12 1.55", "Mo -3.12 -0.01 -1.55", "Mo 0.01 3.12 -1.55", "Mo 0.00 0.00 1.54", "Mo 3.12 3.12 -1.55", "Mo 3.12 0.01 1.55", "Mo -0.01 -3.12 -1.55", "Mo -0.01 -3.12 1.55", "Mo -3.12 -0.01 1.55", "Mo 0.01 3.12 1.55"]}, "Bader_charges_and_volumes_in_PBEsol": "V +0.64 e and 11.0 Å³", "elastic_dipole_eV": {"PBEsol": [-14.2, -14.2, -14.3, 0.0, 0.0, 0.2], "r²SCAN": [-13.4, -13.4, -13.5, 0.0, 0.0, 0.2], "RPBE": [-12.1, -12.1, -12.3, 0.0, 0.0, 0.2]}, "relaxation_volume_Å3": {"PBEsol": -8.1, "r²SCAN": -7.9, "RPBE": -7.8}}, "saddle": {"structure_in_PBEsol": {"point_group_within_0.04_Å": "-3m", "in_words": "One V lies between the sites, with 6 Mo at 2.62 Å. A site of Mo, which in the perfect crystal has 8 neighbours at a mean 2.71 Å, is empty, with 7 Mo at 2.66 to 2.74 Å from its middle. A second has the same distances.", "nearest_atoms_Å": ["V 0.00 0.00 0.00", "Mo 2.37 -0.80 0.80", "Mo -2.37 0.80 -0.80", "Mo -0.80 2.37 0.80", "Mo 0.80 0.80 2.37", "Mo 0.80 -2.37 -0.80", "Mo -0.80 -0.80 -2.37", "Mo -2.31 -2.31 -0.76", "Mo 2.31 -0.76 -2.31", "Mo 2.31 2.31 0.76", "Mo 0.76 -2.31 2.31", "Mo -0.76 2.31 -2.31", "Mo -2.31 0.76 2.31", "Mo -2.34 -2.34 2.34", "Mo 2.34 2.34 -2.34"]}, "change_in_the_cell's_moment_μB": {"PBEsol": 0.0, "r²SCAN": 0.5, "RPBE": 0.0}, "guest's_moment_μB": {"PBEsol": 0.0, "r²SCAN": 0.6, "RPBE": 0.0}, "Bader_charges_and_volumes_in_PBEsol": "V +0.67 e and 12.8 Å³", "elastic_dipole_eV": {"PBEsol": [-12.5, -12.5, -12.5, 1.7, 1.7, -1.7], "r²SCAN": [-11.2, -11.2, -11.2, 1.9, 1.9, -1.9], "RPBE": [-10.3, -10.3, -10.3, 1.7, 1.7, -1.7]}, "relaxation_volume_Å3": {"PBEsol": -7.1, "r²SCAN": -6.6, "RPBE": -6.6}}, "hop": {"largest_moves_between_its_ends": "V by (1.6, 1.6, -1.6) Å", "barrier_eV": {"PBEsol": 1.4, "r²SCAN": 1.51, "RPBE": 1.31}, "migration_dipole_eV": {"PBEsol": [1.7, 1.7, 1.7, 1.7, 1.7, -1.7], "r²SCAN": [2.2, 2.2, 2.2, 1.9, 1.9, -1.9], "RPBE": [1.9, 1.9, 1.9, 1.7, 1.7, -1.7]}, "migration_volume_Å3": {"PBEsol": 1.0, "r²SCAN": 1.3, "RPBE": 1.2}, "slopes_of_the_barrier": {"meV_per_%_of_biaxial_strain": {"(1 1 0), (1 0 -1), (0 1 -1)": {"PBEsol": -51, "r²SCAN": -60, "RPBE": -53}, "(1 -1 0), (1 0 1), (0 1 1)": {"PBEsol": 14, "r²SCAN": 11, "RPBE": 11}}, "meV_per_%_of_strain_under_uniaxial_stress": {"[1 0 0], [0 1 0], [0 0 1]": {"PBEsol": -8, "r²SCAN": -11, "RPBE": -9}}}, "classical_rates_with_an_assumed_prefactor_of_1e13_per_s": {"at_400_°C": {"log10_of_hops_per_s": {"PBEsol": 2.5, "r²SCAN": 1.7, "RPBE": 3.2}, "factor_at_1_GPa_of_pressure": {"PBEsol": 0.9, "r²SCAN": 0.87, "RPBE": 0.88}, "range_of_the_methods_in_decades": 1.5}}}, "agreement_of_the_methods": "Each of the defect's volumes and slopes has 3 methods. Of the 6 that aren't close to zero, they agree on every sign, and their range is a median 19% of the largest size.", "series_in_PBEsol": {"hydrostatic_pressure": {"volume_change_%": [-1.5, 0.0, 1.5], "pressure_GPa": [4.34, 0.0, -4.06], "lowest_form": {"mean_distance_from_V_to_its_8_nearest_Mo_Å": [2.68, 2.694, 2.708], "mean_distance_from_an_empty_site_of_Mo_to_its_neighbours_Å": [2.671, 2.689, 2.707]}, "saddle": {"mean_distance_from_V_to_its_6_nearest_Mo_Å": [2.608, 2.623, 2.638], "mean_distance_from_an_empty_site_of_Mo_to_its_neighbours_less_any_that_has_left_its_site_Å": [2.682, 2.699, 2.716]}, "barrier_eV": [1.423, 1.398, 1.372]}, "biaxial_strain_on_(1 1 0)_unless_another_is_named": {"strain_%": [-2.0, -1.0, 0.0, 1.0, 2.0], "stress_GPa": [-10.17, -4.84, 0.0, 4.36, 8.28], "volume_change_per_unit_strain": 1.09, "lowest_form": {"plane": ["(1 1 0)", "(1 1 0)", null, "(1 -1 0)", "(1 -1 0)"], "mean_distance_from_V_to_its_8_nearest_Mo_Å": [2.673, 2.683, 2.694, 2.704, 2.715], "mean_distance_from_an_empty_site_of_Mo_to_its_neighbours_Å": [2.662, 2.676, 2.689, 2.702, 2.715]}, "saddle": {"plane": ["(1 -1 0)", "(1 -1 0)", null, "(1 1 0)", "(1 1 0)"], "mean_distance_from_V_to_its_6_nearest_Mo_Å": [2.616, 2.619, 2.623, 2.641, 2.66], "mean_distance_from_an_empty_site_of_Mo_to_its_neighbours_less_any_that_has_left_its_site_Å": [2.678, 2.689, 2.699, 2.714, 2.729]}, "barrier_eV": [1.352, 1.381, 1.398, 1.344, 1.28]}, "uniaxial_stress_along_[1 0 0]_unless_another_is_named": {"strain_%": [-1.0, 0.0, 1.0], "stress_GPa": [-4.2, 0.0, 4.0], "volume_change_per_unit_strain": 0.49, "lowest_form": {"direction": ["[0 0 1]", null, "[1 0 0]"], "mean_distance_from_V_to_its_8_nearest_Mo_Å": [2.689, 2.694, 2.698], "mean_distance_from_an_empty_site_of_Mo_to_its_neighbours_Å": [2.683, 2.689, 2.695]}, "saddle": {"mean_distance_from_V_to_its_6_nearest_Mo_Å": [2.618, 2.623, 2.628], "mean_distance_from_an_empty_site_of_Mo_to_its_neighbours_less_any_that_has_left_its_site_Å": [2.693, 2.699, 2.705]}, "barrier_eV": [1.401, 1.398, 1.384]}}, "run_times": ["PBEsol relaxation and search for lower states of the perfect supercell, in the DFT code (128 atoms): 115 s on 32 vCPUs (AMD EPYC).", "PBEsol relaxation and search for lower states, in the DFT code (127 atoms): 1,091 s on 32 vCPUs (AMD EPYC).", "PBEsol relaxations and searches for lower states under strain of the perfect supercell, in the DFT code, 5 runs (128 atoms): 146 to 1,206 s each on 32 vCPUs (AMD EPYC).", "PBEsol relaxations and searches for lower states under strain, in the DFT code, 3 runs (127 atoms): 1,354 to 2,585 s each on 32 vCPUs (AMD EPYC, Intel Xeon).", "PBEsol saddle search, in the DFT code (127 atoms): 1,160 s on 32 vCPUs (AMD EPYC).", "PBEsol saddle search and search for lower states, in the DFT code (127 atoms): 298 s on 32 vCPUs (AMD EPYC).", "PBEsol saddle searches and searches for lower states under strain, in the DFT code, 3 runs (127 atoms): 1,272 to 3,811 s each on 32 vCPUs (AMD EPYC, Intel Xeon).", "r²SCAN relaxation and search for lower states of the perfect supercell, in the DFT code (128 atoms): 70 s on 32 vCPUs (AMD EPYC).", "r²SCAN relaxation and search for lower states, in the DFT code (127 atoms): 917 s on 32 vCPUs (Intel Xeon).", "r²SCAN saddle search and search for lower states, in the DFT code (127 atoms): 369 s on 32 vCPUs (AMD EPYC).", "RPBE relaxation and search for lower states of the perfect supercell, in the DFT code (128 atoms): 49 s on 32 vCPUs (AMD EPYC).", "RPBE relaxation and search for lower states, in the DFT code (127 atoms): 383 s on 32 vCPUs (Intel Xeon).", "RPBE saddle search and search for lower states, in the DFT code (127 atoms): 163 s on 32 vCPUs (AMD EPYC)."]}